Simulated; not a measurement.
{"formula": "Ag2CdGeTe2Se2", "space_group": "C2", "property": "Raman spectrum", "method": {"name": "harmonic modes at Γ, from force constants by displacements in r²SCAN+rVV10, and Born charges and Raman tensors by perturbation theory in r²SCAN, with Placzek's formula for a powder's areas at 532 nm and 300 K, off resonance", "program": "The DFT code, with our own scripts for the modes, their symmetries and their areas", "known_error": "In our tests on 40 insulators, half of 110 measured Raman lines were met within 1.4%, and nine in ten within 7%."}, "notes": ["Strongest means of largest area. Widths aren't calculated, and a narrow line may stand taller.", "Only a few kinds of bond are examined in naming a mode's motion, so it may also stretch others.", "Stability away from Γ wasn't calculated.", "The values leave out spin–orbit coupling.", "The remaining notes are on the crystal's structure and ground state.", "The ground state's two gaps alone don't show whether spin–orbit coupling has inverted the bands.", "r²SCAN+rVV10 puts Cu's and Ag's filled d levels too high, so such a compound's gap is typically 0.6 to 1.1 eV too narrow, and can close.", "With spin–orbit coupling a gap in r²SCAN+rVV10 is usually too narrow, unless the bands are inverted, so it needn't be nearer the real one than the gap without."], "caution": "Some of these results are doubtful; see the notes after them.", "values": {"lines_allowed_by_symmetry": 21, "strongest_line_cm-1": null, "strongest_line_percent_of_area": null, "strongest_line_efficiency_1e-9_per_cm_per_sr": null, "total_efficiency_1e-9_per_cm_per_sr": null, "lines": [{"frequency_cm-1": 25, "symmetry": "B", "area_percent_of_strongest": null, "kinetic_energy_and_motion": "Ag 33%, Cd 28%, Te 25%"}, {"frequency_cm-1": 26, "symmetry": "A", "area_percent_of_strongest": null, "kinetic_energy_and_motion": "Ag 45%, Te 26%, Cd 20%"}, {"frequency_cm-1": 35, "symmetry": "A", "area_percent_of_strongest": null, "kinetic_energy_and_motion": "Ag 62%, Se 23%"}, {"frequency_cm-1": 55, "symmetry": "B", "area_percent_of_strongest": null, "kinetic_energy_and_motion": "Ag 59%, Te 16%"}, {"frequency_cm-1": 57, "symmetry": "A", "area_percent_of_strongest": null, "kinetic_energy_and_motion": "Ag 62%, Te 19%"}, {"frequency_cm-1": 59, "symmetry": "B", "area_percent_of_strongest": null, "kinetic_energy_and_motion": "Cd 50%, Ge 16%, Se 16%"}, {"frequency_cm-1": 106, "symmetry": "B", "area_percent_of_strongest": null, "kinetic_energy_and_motion": "Ag 60%, Te 28%"}, {"frequency_cm-1": 114, "symmetry": "A", "area_percent_of_strongest": null, "kinetic_energy_and_motion": "Ag 36%, Cd 29%, Te 24%"}, {"frequency_cm-1": 120, "symmetry": "B", "area_percent_of_strongest": null, "kinetic_energy_and_motion": "Ag 38%, Cd 30%, Se 15%"}, {"frequency_cm-1": 130, "symmetry": "A", "area_percent_of_strongest": null, "kinetic_energy_and_motion": "Te 74%"}, {"frequency_cm-1": 133, "symmetry": "B", "area_percent_of_strongest": null, "kinetic_energy_and_motion": "Te 63%, Se 23%"}, {"frequency_cm-1": 141, "symmetry": "A", "area_percent_of_strongest": null, "kinetic_energy_and_motion": "Te 57%, Ag 29%"}, {"frequency_cm-1": 147, "symmetry": "B", "area_percent_of_strongest": null, "kinetic_energy_and_motion": "Te 42%, Cd 31%, Se 20%"}, {"frequency_cm-1": 152, "symmetry": "B", "area_percent_of_strongest": null, "kinetic_energy_and_motion": "Se 54%, Ag 27%"}, {"frequency_cm-1": 163, "symmetry": "A", "area_percent_of_strongest": null, "kinetic_energy_and_motion": "Se 47%, Te 39%"}, {"frequency_cm-1": 168, "symmetry": "A", "area_percent_of_strongest": null, "kinetic_energy_and_motion": "Se 80%"}, {"frequency_cm-1": 171, "symmetry": "B", "area_percent_of_strongest": null, "kinetic_energy_and_motion": "Se 68%, Cd 16%"}, {"frequency_cm-1": 178, "symmetry": "A", "area_percent_of_strongest": null, "kinetic_energy_and_motion": "Se 62%, Ag 28%"}, {"frequency_cm-1": 219, "symmetry": "B", "area_percent_of_strongest": null, "kinetic_energy_and_motion": "Ge 71%, Te 22%"}, {"frequency_cm-1": 234, "symmetry": "A", "area_percent_of_strongest": null, "kinetic_energy_and_motion": "Ge 58%, Se 37%; stretches Ge–Se"}, {"frequency_cm-1": 260, "symmetry": "B", "area_percent_of_strongest": null, "kinetic_energy_and_motion": "Ge 61%, Se 37%; stretches Ge–Se"}], "optical_modes_by_where_symmetry_allows_them": {"Raman and infrared": "10A + 11B"}, "mean_electronic_permittivity": 10.4}, "structure": {"cell": {"a": 13.625, "b": 6.096, "c": 6.067, "beta": 115.02}, "sites": [["Ag", "4c", 0.2481, 0, 0.2837], ["Cd", "2a", 0, 0.5347, 0], ["Ge", "2b", 0, 0.0522, 0.5], ["Te", "4c", 0.1307, 0.7986, 0.8459], ["Se", "4c", 0.114, 0.2608, 0.3693]], "relaxed_in": "r²SCAN+rVV10", "starting_structure": "a calculated one from the Open Quantum Materials Database"}, "ground_state": {"method": "r²SCAN+rVV10", "program": "dft", "energy_above_hull_meV_per_atom": 34, "magnetic_order": "none"}, "notes_on_the_results": {"notes": ["In r²SCAN+rVV10 the least direct gap is only 0.33 eV, under our limit of 0.7 eV, below which a response of third order depends strongly on the gap, and may not be converged. So the lines' areas are unsettled, and nothing that rests on them counts as a value.", "Its lines under 50 cm⁻¹ aren't counted among the strongest, in the shares or in the efficiencies. They lie close to the laser's own line, and their areas go nearly as the inverse square of an unsure frequency. As calculated, and in percent of the strongest line above 50 cm⁻¹, those areas are 27 at 25, 55 at 26 and 16 at 35 cm⁻¹.", "By the unsettled areas, the line of largest area above 50 cm⁻¹, at 163 cm⁻¹ and of symmetry A, has an efficiency of 56156 × 10⁻⁹ per cm and steradian, and 48% of the area of all the transverse lines above 50 cm⁻¹. Together, they have 115801 × 10⁻⁹ per cm and steradian.", "In the vibration at 163 cm⁻¹, with the largest move of an atom taken as 0.1 Å, the first-order changes of length include +0.05 Å for Ge–Se (2.39 Å long), −0.01 to +0.02 Å for Ag–Se (2.60 to 2.63 Å long), +0.11 Å for Ge–Te (2.61 Å long), −0.11 Å for Cd–Se (2.70 Å long) and −0.05 to −0.03 Å for Ag–Te (2.74 to 2.79 Å long, and changing most at 2.79).", "With a least direct gap of only 0.33 eV in r²SCAN+rVV10, the Raman strengths are rough, and in our test a gap of 1.2 eV gave ZnO the wrong strongest line. They grow fast as a gap narrows, so any error in the gap shows in them, and a laser of 2.33 eV that is near the real gap, or above it, gives other strengths, by resonance.", "Polar modes are given at their transverse frequencies, with only the Raman area that is scattered within about 15 cm⁻¹ of those. Their longitudinal and oblique waves scatter at other frequencies, up to 270 cm⁻¹, and are left out of the lines, the total and the shares."]}, "run_times": {"this_property": ["r²SCAN+rVV10 finite-difference Γ-point phonons with their ground state (8 atoms, 180 k-points): 2.5 min on 16 vCPUs (AMD EPYC).", "r²SCAN DFPT permittivity and Born charges with their ground state (8 atoms, 180 k-points, further k-points of its own for the field's response): 3.5 min on 16 vCPUs (AMD EPYC).", "r²SCAN DFPT Raman tensors and χ⁽²⁾ with their ground state (8 atoms, 4×4×4 k-mesh, 7×7×7 k-mesh for the density and further k-points of its own for the field's response): 42 min on 16 vCPUs (AMD EPYC).", "Together these used 13 vCPU-hours."]}}